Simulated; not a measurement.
{"material": "amorphous Si₉₀Zr₁₀ oxynitride with 86% N", "family": "silicate glasses and oxynitrides", "design": {"base": "Si", "second": "Zr", "second_percent": 10, "third": null, "third_percent": 0, "fourth": null, "fourth_percent": 0, "nitrogen": 86}, "nominal_atomic_percent": {"N": 50.15, "O": 8.16, "Si": 37.52, "Zr": 4.17}, "method": "One cell of this glass, which learned potentials quenched from the melt and DFT then relaxed. One cell's values scatter about the glass's. Springs kept the hot anions from pairing. So fast a quench leaves more disorder than a real glass has, and the composition may really crystallise or unmix. VASP then calculated the cells in r²SCAN+rVV10 at one k-point, without spin. A cell counts as relaxed if no force is over 0.15 eV/Å. A learned potential proposes how the ions follow a strain or a field, and directions in which it slides are pinned. That can leave one cell's modulus a fifth too high. The moduli are Voigt's averages, an upper bound. Neighbours are counted within 1.32 times the cation's usual distance to its three nearest anions, and their means are over the cations. The mean bond length averages each kind of bond's median. The formation energy is from the elements' crystals and molecules, whose runs had their own cutoff and k-meshes, with no correction. The electrons' responses are plain r²SCAN's. The spectrum is of independent electrons on a finer mesh, with the empty bands raised by HSE06's shift. Tauc's line is fitted where α is 30,000 to 200,000 per cm, and no gap is given where it ends well below the cells' lowest transitions. The index is at 633 nm, from ε∞ in a finite field, with that spectrum's dispersion.", "check_against_measurements": {"summary": "Against measurements on dense films and bulk glasses of oxides and oxynitrides, this method's mean error, and its root-mean-square error in a change, were: density 1% low and 5% (45 cases); Young's modulus 18% low and 21% (29 cases); index 1% high and 3% (34 cases); dielectric constant κ 3% low and 37% (76 cases); Tauc gap 13% low and 23% (31 cases, and 1 with no value). Over amorphous materials of all sorts, they were 1% high and 2% for 50 bond lengths, and 1% high and 13% for 53 coordination numbers. No formation energy or thermal conductivity was compared.", "properties": {"density": {"bar": "met", "least_change_taken_as_resolved": "12%"}, "Young's modulus": {"bar": "missed, with an error in a change of 21% (23% among films), against a bar of 11% and 64% for predicting no change", "least_change_taken_as_resolved": "26%"}, "refractive index": {"bar": "missed, with an error in a change of 4.1% among films, against a bar of 3.5% and 19% for predicting no change", "least_change_taken_as_resolved": "7%"}, "dielectric constant κ": {"bar": "missed, with an error in a change of 37% (45% among films), against a bar of 15% and 90% for predicting no change", "least_change_taken_as_resolved": "57%"}, "Tauc gap": {"bar": "missed, with an error in a change of 23%, against a bar of 9% and 39% for predicting no change", "least_change_taken_as_resolved": "26%"}, "mean bond length": {"bar": "missed, with an error in a change of 2.7% among films, against a bar of 2% and 22% for predicting no change", "least_change_taken_as_resolved": "4%"}, "mean coordination number": {"bar": "missed, with an error in a change of 13% (15% among films), against a bar of 10% and 69% for predicting no change", "least_change_taken_as_resolved": "17%"}}}, "atoms_in_the_cell": {"N": 48, "O": 8, "Si": 36, "Zr": 4}, "density_g_per_cm3": 3.404, "youngs_modulus_gpa": 225.099, "mean_coordination": 4.15, "mean_bond_length_angstrom": 1.789, "formation_energy_ev_per_atom": -1.372, "static_dielectric_constant": 11.065, "refractive_index": 2.105, "tauc_gap_ev": 3.383, "bulk_modulus_gpa": 163.673, "shear_modulus_gpa": 88.567, "electronic_dielectric_constant": 4.274, "hse06_gap_between_levels_at_gamma_ev": 3.728, "failures": [], "structure_from_the_learned_potential": {"cubic_cell_side_angstrom": 10.202, "positions_angstrom": {"N": [[0.561, 3.905, 4.877], [2.373, 7.489, 7.5], [0.307, 5.852, 2.868], [7.675, 9.92, 9.339], [7.008, 2.742, 2.052], [9.732, 3.586, 2.393], [1.798, 1.831, 0.341], [10.014, 3.645, 9.732], [9.973, 8.592, 7.451], [2.144, 9.385, 5.266], [8.01, 5.231, 8.309], [0.607, 1.199, 5.816], [4.693, 3.821, 4.944], [3.372, 9.754, 0.394], [8.265, 0.454, 6.891], [5.502, 3.903, 7.782], [2.717, 10.199, 7.576], [3.759, 6.874, 0.19], [8.885, 5.781, 0.706], [7.213, 7.984, 7.263], [0.545, 5.929, 8.426], [6.42, 7.655, 3.89], [1.24, 6.623, 5.189], [4.852, 4.676, 2.329], [7.515, 5.315, 2.963], [7.064, 2.354, 8.874], [8.497, 2.045, 4.501], [6.217, 4.891, 0.188], [4.199, 1.712, 8.854], [6.484, 7.683, 0.448], [5.431, 6.58, 8.318], [9.444, 1.168, 1.628], [3.359, 5.174, 6.86], [3.191, 4.088, 10.127], [10.092, 8.637, 3.708], [1.189, 8.145, 10.116], [2.085, 8.033, 2.5], [4.2, 2.042, 1.61], [5.895, 1.59, 6.297], [6.303, 5.719, 5.91], [9.48, 3.356, 6.94], [3.842, 6.397, 4.496], [8.303, 8.624, 1.748], [1.997, 0.444, 2.709], [9.849, 1.334, 8.988], [2.56, 4.115, 2.89], [4.588, 8.353, 6.171], [6.344, 10.16, 1.944]], "O": [[1.815, 2.908, 8.04], [8.639, 6.352, 5.202], [7.587, 9.871, 4.494], [8.833, 7.692, 9.407], [5.055, 9.34, 8.582], [5.496, 1.408, 3.857], [3.287, 1.702, 5.425], [4.232, 9.066, 3.647]], "Si": [[2.623, 9.352, 3.561], [7.203, 6.192, 4.459], [4.834, 7.82, 4.519], [0.909, 4.263, 3.277], [8.411, 8.774, 8.192], [7.158, 9.045, 3.111], [2.789, 2.639, 9.342], [0.883, 7.24, 3.603], [2.986, 8.802, 6.661], [6.797, 4.087, 8.936], [9.101, 5.181, 2.265], [4.948, 4.712, 6.394], [5.735, 1.556, 2.247], [0.157, 2.805, 8.238], [3.937, 4.818, 3.755], [8.144, 7.274, 0.623], [3.758, 0.054, 8.968], [5.53, 8.17, 7.583], [8.226, 1.127, 8.52], [5.404, 6.508, 10.063], [9.889, 2.583, 5.476], [7.399, 1.026, 5.538], [2.719, 6.392, 5.916], [3.626, 3.729, 1.543], [5.594, 2.203, 7.926], [0.036, 2.074, 0.359], [6.973, 6.276, 7.416], [2.176, 0.784, 6.104], [8.629, 2.296, 2.711], [4.791, 2.146, 5.098], [7.017, 9.361, 0.596], [9.473, 5.214, 9.392], [2.862, 0.933, 1.362], [0.82, 7.7, 8.481], [6.45, 4.409, 1.878], [2.695, 8.104, 0.735]], "Zr": [[0.212, 9.451, 1.818], [9.84, 9.554, 5.598], [10.033, 5.362, 6.235], [2.827, 5.68, 8.829]]}}, "structure_relaxed_by_dft": {"cubic_cell_side_angstrom": 10.201, "positions_angstrom": {"N": [[0.574, 3.909, 4.883], [2.37, 7.507, 7.526], [0.318, 5.857, 2.874], [7.663, 9.913, 9.331], [7.012, 2.744, 2.049], [9.734, 3.59, 2.399], [1.805, 1.847, 0.345], [10.005, 3.644, 9.734], [9.966, 8.597, 7.467], [2.14, 9.389, 5.265], [8.019, 5.23, 8.309], [0.593, 1.191, 5.796], [4.689, 3.815, 4.945], [3.373, 9.753, 0.388], [8.267, 0.455, 6.884], [5.513, 3.901, 7.775], [2.706, 0.012, 7.574], [3.752, 6.874, 0.181], [8.882, 5.775, 0.714], [7.206, 7.977, 7.257], [0.55, 5.937, 8.438], [6.424, 7.652, 3.897], [1.248, 6.633, 5.207], [4.857, 4.671, 2.326], [7.517, 5.317, 2.965], [7.07, 2.352, 8.864], [8.491, 2.07, 4.499], [6.222, 4.887, 0.183], [4.2, 1.714, 8.847], [6.479, 7.671, 0.456], [5.428, 6.566, 8.317], [9.449, 1.165, 1.625], [3.364, 5.172, 6.86], [3.198, 4.098, 10.116], [10.09, 8.635, 3.712], [1.17, 8.159, 10.152], [2.096, 8.035, 2.511], [4.208, 2.045, 1.593], [5.894, 1.581, 6.294], [6.314, 5.703, 5.906], [9.477, 3.362, 6.936], [3.845, 6.389, 4.488], [8.296, 8.623, 1.751], [2.008, 0.456, 2.71], [9.849, 1.33, 8.986], [2.561, 4.115, 2.879], [4.569, 8.326, 6.174], [6.341, 10.166, 1.942]], "O": [[1.808, 2.903, 8.033], [8.648, 6.348, 5.209], [7.591, 9.883, 4.483], [8.828, 7.679, 9.409], [5.048, 9.338, 8.57], [5.498, 1.415, 3.851], [3.282, 1.694, 5.408], [4.243, 9.073, 3.653]], "Si": [[2.634, 9.365, 3.562], [7.204, 6.185, 4.461], [4.833, 7.816, 4.518], [0.912, 4.261, 3.28], [8.398, 8.763, 8.195], [7.15, 9.045, 3.11], [2.792, 2.645, 9.334], [0.899, 7.239, 3.616], [2.976, 8.812, 6.67], [6.803, 4.083, 8.934], [9.109, 5.186, 2.275], [4.951, 4.709, 6.389], [5.736, 1.565, 2.239], [0.147, 2.802, 8.232], [3.938, 4.809, 3.749], [8.14, 7.268, 0.633], [3.752, 0.059, 8.962], [5.522, 8.157, 7.584], [8.225, 1.12, 8.521], [5.401, 6.501, 10.062], [9.891, 2.589, 5.472], [7.407, 1.04, 5.528], [2.739, 6.394, 5.915], [3.629, 3.728, 1.535], [5.595, 2.202, 7.919], [0.045, 2.072, 0.356], [6.976, 6.264, 7.411], [2.166, 0.788, 6.095], [8.631, 2.298, 2.704], [4.788, 2.142, 5.097], [7.002, 9.355, 0.592], [9.476, 5.218, 9.399], [2.866, 0.936, 1.36], [0.813, 7.714, 8.506], [6.455, 4.41, 1.868], [2.699, 8.106, 0.752]], "Zr": [[0.209, 9.44, 1.837], [9.836, 9.537, 5.618], [10.036, 5.361, 6.238], [2.823, 5.693, 8.825]]}}, "run_times": ["melt and quench on the learned potential PET-MAD-S 1.6 (with VASP's single points, to correct its pressure), 6 runs (96 to 103 atoms): 6,500 to 7,070 s each on 4 vCPUs (AMD EPYC).", "r²SCAN+rVV10 relaxation in VASP, 6 runs (96 to 103 atoms): 157 to 618 s each on 16 vCPUs (AMD EPYC, Intel Xeon).", "r²SCAN response to a field in VASP, 4 runs (96 to 103 atoms): 621 to 1,872 s each on 16 vCPUs (AMD EPYC, Intel Xeon).", "r²SCAN+rVV10 force constants in VASP, 4 runs (96 to 103 atoms): 488 to 798 s each on 16 vCPUs (AMD EPYC, Intel Xeon).", "r²SCAN+rVV10 elastic constants in VASP, 6 runs (96 to 103 atoms): 671 to 1,183 s each on 16 vCPUs (AMD EPYC).", "HSE06 levels in VASP, 4 runs (96 to 103 atoms): 111 to 208 s each on 16 vCPUs (AMD EPYC).", "r²SCAN optical spectrum in VASP, 4 runs (96 to 103 atoms): 277 to 916 s each on 16 vCPUs (AMD EPYC, Intel Xeon)."]}